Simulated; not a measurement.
{"formula": "Y6Rh5Cu", "space_group": "Cmmm", "property": "orbital make-up of the electronic states", "method": {"name": "r²SCAN, with Löwdin's projections of the states", "program": "our DFT code", "known_error": "In our tests on 61 crystals, our DFT code and VASP agreed within 0.05 eV on a centre and 1 point on a share nine times in ten, but another choice of orbitals often changes a share by 10 to 60% of itself, and typically moves a centre by 0.1 eV, or by 0.3 for an early metal's d and 0.7 for a metal's p."}, "notes": ["Our DFT code projects the states on free atoms' orbitals, made orthogonal by Löwdin's method, and our own script averages over energy, so counts and shares are approximate.", "A shell's centre is the mean energy of the middle 80% of its filled states, over all its element's atoms, and its marks are the means around their 10% and 90% points. Its count includes its share of the bonds, so a formally empty shell has one too.", "Energies are from the Fermi level, and states are counted down to −12 eV, or −17 for Y 4d. A shell may have gaps between its marks, so its centre is a mean and needn't be a level. Weight in a distant band can pull a mark far out, and the centre too.", "Densities of states are of both spins, and are converged to about 5%, except beside narrow peaks and in dips. Those at the Fermi level are averaged over about 0.1 eV, so beside a steep edge they take in its tail.", "The rest of the states lies in shells that aren't named, such as most elements' outer s, or in no orbital, as between the atoms. Most metals' empty p shells aren't projected on, so their neighbours' counts and shares take in part of that weight.", "The d shell of Y is wide enough to take in part of the neighbours' states, so its weight in the filled states and at the Fermi level can be too high."], "structure": {"cell": {"a": 4.843, "b": 14.552, "c": 6.835}, "sites": [["Y", "4k", 0, 0, 0.2474], ["Y", "8n", 0, 0.3324, 0.2493], ["Rh", "2b", 0.5, 0, 0], ["Rh", "4i", 0, 0.1675, 0], ["Rh", "4j", 0, 0.1658, 0.5], ["Cu", "2c", 0.5, 0, 0.5]], "relaxed_in": "r²SCAN", "starting_structure": "a calculated one from the Alexandria database"}, "values": {"filled_shells": {"Y 4d": {"electrons_per_atom": 2.0, "centre_eV": -2.48, "lower_mark_eV": -3.8, "upper_mark_eV": -0.6}, "Rh 4d": {"electrons_per_atom": 8.4, "centre_eV": -2.47, "lower_mark_eV": -3.5, "upper_mark_eV": -1.5}, "Cu 3d": {"electrons_per_atom": 9.7, "centre_eV": -3.27, "lower_mark_eV": -3.6, "upper_mark_eV": -2.5}}, "states_at_the_fermi_level_per_eV_per_atom": 0.52, "mean_states_per_eV_per_atom_in_ranges_from_the_fermi_level": {"−1.5 to 0 eV": 0.47, "−0.3 to 0 eV": 0.47, "0 to 0.3 eV": 0.57, "0 to 1.5 eV": 0.67}, "shares_at_the_fermi_level_percent": {"Y 4d": 41, "Rh 4d": 36, "Cu 3d": 2, "the rest": 22}, "states_at_the_fermi_level_per_eV_per_atom_of_its_element": {"Y 4d": 0.43, "Rh 4d": 0.45, "Cu 3d": 0.11}}, "ground_state": {"method": "r²SCAN", "program": "our DFT code", "energy_above_hull_meV_per_atom": 12, "magnetic_order": "none"}, "notes_on_the_results": {"notes": ["Within 1.5 eV of the Fermi level the density of states, per eV and atom and averaged over about 0.1 eV, is highest (0.88) at +1.40 eV. Within 1.5 eV of the Fermi level it is lowest (0.35) at −0.45 eV."]}, "run_times": {"this_property": ["Our DFT code, r²SCAN single point with density of states (12 atoms, 320 k-points, 1,960-point k-mesh for the density of states): 51 s on 16 vCPUs (AMD EPYC)."]}}